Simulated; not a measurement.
{"formula": "CrAsO4", "space_group": "I4_1md", "property": "relaxed structure and formation energy", "method": {"name": "r²SCAN+U (U = 1 eV on Cr)", "program": "dft", "known_error": "On oxides and halides with a U in our tests, it missed measured formation enthalpies by 0.03 eV per atom and volumes by 1% on average. Its competing phases and elements may have used any of our builds. Put on one zero, their energies agreed within 0.13 meV per atom in nine of ten, but about one magnetic run in fifty ended in another state."}, "notes": ["A learned potential took the relaxation's first steps, and DFT finished it. No distortion of lower symmetry was looked for, except any that an order of spins or orbitals brings, so the crystal may be unstable against one.", "The hull is built from a list of measured and predicted phases of these elements, in the same method. Most of those were relaxed by a learned potential and then loosely by DFT, which in a few left the potential's cell as it was.", "The energies of the metals with a U, and of O₂, F₂ and Cl₂, each have a shift that is fitted to measured formation enthalpies.", "A label such as O1 counts that element's sites, in the structure's order.", "The formation energy is relative to Cr's fitted energy, black As (not its usual form) and O₂'s fitted energy.", "Its gap is called direct or indirect in the zone of the magnetic cell, which is twice as large as the crystal's primitive cell and folds its bands.", "In our tests on oxides, the gap in r²SCAN with a U missed measured ones by 0.5 eV on average, and was about as often too wide as too narrow.", "r²SCAN+U can choose the wrong magnetic order, or give one to a crystal that really has none."], "caution": "Some of these results are doubtful; see the notes after them.", "structure": {"cell": {"a": 6.278, "c": 5.844}, "sites": [["Cr", "4a", 0, 0, 0], ["As", "4a", 0, 0, 0.4829], ["O", "8b", 0, 0.1903, 0.7266], ["O", "8b", 0, 0.1907, 0.2587]], "relaxed_in": "r²SCAN+U (U = 1 eV on Cr)", "before_relaxation": {"source": "a calculated one from the Open Quantum Materials Database", "space_group": "I4_1md", "cell": {"a": 6.311, "c": 5.916}, "sites": [["Cr", "4a", 0, 0, 0], ["As", "4a", 0, 0, 0.4837], ["O", "8b", 0, 0.19, 0.7276], ["O", "8b", 0, 0.191, 0.2591]]}}, "values": {"formation_energy_eV_per_atom": -1.81, "energy_above_hull_meV_per_atom": 26, "band_gap_eV": 0.9, "gap_is_direct": false, "least_direct_gap_eV": 1.18, "density_g_per_cm3": 5.51, "volume_Å3_per_atom": 9.6, "magnetic_order": "antiferromagnetic", "kind_of_order_is_decided_in_this_method": true, "net_moment_μB_per_formula_unit": 0.0, "dimensions_of_bonding": 3, "is_polar": true, "nearest_neighbours_Å": {"As–O": 1.77, "Cr–O": 1.93}, "neighbours": {"Cr": "6 O (2 at 1.93, 2 at 1.94 and 2 at 1.99 Å) [CrO₆ octahedron, angles 74 to 105°]", "As": "6 O (2 at 1.77, 2 at 1.86 and 2 at 1.94 Å) [AsO₆ octahedron, angles 80 to 98°]", "O1": "2 As at 1.86 and 1.94 Å and 1 Cr at 1.99 Å", "O2": "1 As at 1.77 Å and 2 Cr at 1.93 and 1.94 Å"}, "shortest_distances_of_other_pairs_Å": {"Cr–Cr": 3.46}, "lowest_mixture_of_other_formulas": [{"formula": "Cr2AsO6", "space_group": "P2_1", "share_of_atoms": 0.75, "formation_energy_eV_per_atom": -1.924, "structure_is_from": "our own calculations"}, {"formula": "AsO2", "space_group": "Pnma", "share_of_atoms": 0.25, "formation_energy_eV_per_atom": -1.337, "structure_is_from": "the Materials Project"}], "energy_above_that_mixture_meV_per_atom": -33}, "measured": ["Measured on CrAsO4 (phase not stated): formation enthalpy -1062.1 kJ/mol (298.15 K)."], "notes_on_the_results": {"notes": ["Through its 6 O, Cr shares edges with 2 As, and corners with 4 Cr (Cr–O–Cr 127°) and 4 As. Through its 6 O, As shares edges with 2 Cr, and corners with 4 Cr and 4 As (As–O–As 131°).", "The crystal lies 26 meV per atom above another structure of this formula, one from our own calculations in space group Pbcn. That structure has a formation energy of −1.836 eV per atom and 9.6 Å³ per atom, and is listed with 24 atoms in its primitive cell. On its own mesh of k-points, that structure's gap is 2.9 eV in r²SCAN+U (a full calculation may find another magnetic order, and a gap that differs by about 1 eV).", "Another structure of this formula, one from the Materials Project in space group Imma, lies 9 meV per atom below the crystal.", "Occupations of the d shells' natural orbitals, out of 1 for each spin, with U = 1 eV on Cr: Cr, majority 0.98, 0.97 × 2, 0.30, 0.29 and minority 0.24 × 2, 0.10 × 2, 0.05."]}, "run_times": {"relaxation_and_ground_state": ["The learned potential PET-OMat, first guess at the structure, which DFT may not use (12 atoms): 9 s on 4 vCPUs (Intel Xeon).", "r²SCAN+U single point, 8 runs (12 atoms): from 15 s (192 k-points, light settings) to 30 s (7×7×7 k-mesh, spin-polarised) on 4 vCPUs (Intel Xeon), summing to 3.2 min.", "r²SCAN+U single point, 5 runs (24 atoms, spin-polarised): from 8 s (108 k-points, light settings) to 42 s (180 k-points) on 16 vCPUs, summing to 1.7 min.", "r²SCAN+U search for the lowest filling of the orbitals (12 atoms, 3×3×3 k-mesh, spin-polarised, light settings): 24 s on 4 vCPUs (Intel Xeon).", "r²SCAN+U relaxation, 2 runs (spin-polarised): 14 s (24 atoms, 96 k-points, 5 steps) and 18 s (12 atoms, 192 k-points, 6 steps) on 16 vCPUs.", "r²SCAN+U single point with band energies, 2 runs (24 atoms, 180 k-points, spin-polarised): 42 s (bands at 24 k-points) and 2.0 min (bands at 165 k-points) on 16 vCPUs (Intel Xeon).", "Together these used 93 vCPU-minutes."]}}